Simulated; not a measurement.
{"formula": "Sr4Ti3O10", "space_group": "I4/mmm", "property": "core-level binding energy in X-ray photoemission", "of": {"line": "O 1s"}, "method": {"name": "HSE06 without the valence electrons' spin–orbit coupling, with a core electron taken out of one atom in a supercell of 136 atoms, and the valence electrons relaxed (ΔSCF)", "program": "dft", "known_error": "In our tests without moments, this calculation in HSE06 missed 25 measured lines of B to Ti by 0.45 eV on average, mostly on the low side."}, "notes": ["The hole leaves the supercell charged. The DFT code adds 0.33 eV for its periodic images, with the electrons' permittivity of 5.0 to 5.2 that it gives in r²SCAN.", "Counted from the valence band's top, an energy tells as much of that top as of the atom's charge, and a spectrum that is counted from the Fermi level would lie higher.", "The sites of O are numbered as the structure lists them, and a value without a site is the mean over its atoms.", "The energies are the calculation's own, with no measured line to set their scale. In the supercell, the DFT code's search for a lower state of the electrons was off. Satellites, vibrations and surfaces are left out.", "The remaining notes are on the crystal's structure and ground state.", "The gap in r²SCAN is typically 20 to 30% too narrow, by our tests."], "values": {"binding_energy_from_the_valence_band_top_eV": 526.39, "binding_energy_from_the_valence_band_top_by_site_eV": {"O1": 526.38, "O2": 526.23, "O3": 526.18, "O4": 526.58}, "counted_from": "the valence band's top"}, "structure": {"cell": {"a": 3.905, "c": 28.145}, "sites": [["Sr", "4e", 0, 0, 0.2976], ["Sr", "4e", 0, 0, 0.4315], ["Ti", "2a", 0, 0, 0], ["Ti", "4e", 0, 0, 0.1401], ["O", "4c", 0, 0.5, 0], ["O", "4e", 0, 0, 0.0694], ["O", "4e", 0, 0, 0.2093], ["O", "8g", 0, 0.5, 0.1389]], "relaxed_in": "r²SCAN", "starting_structure": "a calculated one from the Materials Project"}, "ground_state": {"method": "r²SCAN", "program": "dft", "energy_above_hull_meV_per_atom": 0, "magnetic_order": "none"}, "notes_on_the_results": {"notes": ["The same calculation in plain r²SCAN gives a mean of 527.74 eV. Part of that difference is the core's own, and alike in all of the element's crystals."]}, "run_times": {"this_property": ["HSE06 single point (17 atoms, 32 k-points): 14 s on 16 vCPUs (AMD EPYC).", "r²SCAN DFPT permittivity and Born charges with their ground state (17 atoms, 81 k-points, 81-point k-mesh for the density and further k-points of its own for the field's response): 18 s on 16 vCPUs (AMD EPYC).", "pydefect, image-charge correction: 3 s on 4 vCPUs (AMD EPYC).", "HSE06 ΔSCF core-level binding energy from a ground state and a spin-polarised core-hole run, 4 runs (136 atoms, 4 k-points): 40 to 89 min each on 32 vCPUs, summing to 4.2 h.", "r²SCAN single point (17 atoms, 32 k-points): 9 s on 4 vCPUs (AMD EPYC).", "r²SCAN ΔSCF core-level binding energy from a ground state and a spin-polarised core-hole run, 4 runs (136 atoms, 4 k-points): 3.0 to 3.8 min each on 16 vCPUs (AMD EPYC), summing to 14 min.", "Together these used 137 vCPU-hours."]}}